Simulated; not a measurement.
{"formula": "YInSe2", "space_group": "R-3m", "property": "Seebeck coefficient against doping and temperature", "of": {"carriers": "holes"}, "method": {"name": "Boltzmann equation at a constant relaxation time, on HSE06's bands with spin–orbit coupling", "program": "The DFT code and BoltzTraP2 26.3.1", "known_error": "In our tests on 16 doped crystals with gaps under 1 eV in r²SCAN, it missed 66 measured coefficients by 20 μV/K in the median, and nine in ten by under 70. Our tests had bands that were fitted to HSE06's levels at fewer k-points."}, "notes": ["Each mass is that of one parabolic band with as many holes and the same conductivity or Seebeck coefficient.", "The values without an axis are for grains of all orientations side by side.", "While one sign of carrier conducts, the coefficient depends on how the relaxation time changes with energy, and not on its length. The second set of values has scattering in proportion to the density of states, which in doped crystals missed measurements by more, nearly always falling short, and sometimes had the wrong sign.", "The highest power factor is sought among the dopings of 10¹⁷ to 10²¹ per cm³ that give the coefficient the carriers' own sign, and leave the Fermi level within 0.5 eV of the gap.", "Doping only moves the Fermi level in the static crystal's bands, which is crude at 10²¹ per cm³. Phonon drag and polarons are left out, and whether the crystal can be so doped or so heated isn't calculated."], "caution": "Some of these results are doubtful; see the notes after them.", "structure": {"cell": {"a": 4.107, "c": 23.024}, "sites": [["Y", "3a", 0, 0, 0], ["In", "3b", 0, 0, 0.5], ["Se", "6c", 0, 0, 0.2633]], "relaxed_in": "r²SCAN+rVV10", "starting_structure": "a calculated one, made by putting other elements into a structure from the Materials Project or the Crystallography Open Database and relaxing it with the learned potential PET-OMat"}, "values": {"net_doping_per_cm3": [1e+18, 1e+19, 1e+20, 1e+21], "seebeck_coefficient_microvolt_per_K": {"300 K": [310, 134, 37, null], "600 K": [402, 212, 73, null], "900 K": [455, 265, 106, null]}, "seebeck_coefficient_with_scattering_by_density_of_states_microvolt_per_K": {"300 K": [263, 95, 16, null], "600 K": [349, 162, 34, null], "900 K": [400, 208, 55, null]}, "seebeck_coefficient_by_axis_microvolt_per_K": {"a": {"300 K": [312, 135, 39, null], "600 K": [405, 215, 76, null], "900 K": [457, 269, 111, null]}, "c": {"300 K": [309, 133, 35, null], "600 K": [400, 210, 70, null], "900 K": [454, 262, 102, null]}}, "conductivity_over_relaxation_time_1e18_per_ohm_m_s": {"300 K": [0.13, 1.2, 10, null], "600 K": [0.12, 1.2, 9.9, null], "900 K": [0.11, 1.1, 9.5, null]}, "conductivity_over_relaxation_time_by_axis_1e18_per_ohm_m_s": {"a": {"300 K": [0.079, 0.77, 6.6, null], "600 K": [0.075, 0.74, 6.5, null], "900 K": [0.072, 0.7, 6.3, null]}, "c": {"300 K": [0.23, 2.2, 17, null], "600 K": [0.21, 2.0, 17, null], "900 K": [0.19, 1.9, 16, null]}}, "undoped_seebeck_coefficient_microvolt_per_K": {"600 K": 484, "900 K": 300}, "undoped_seebeck_coefficient_with_scattering_by_density_of_states_microvolt_per_K": {"600 K": 931, "900 K": 614}, "undoped_seebeck_coefficient_by_axis_microvolt_per_K": {"a": {"600 K": 167, "900 K": 70}, "c": {"600 K": 809, "900 K": 544}}, "undoped_conductivity_over_relaxation_time_1e18_per_ohm_m_s": {"600 K": 0.00015, "900 K": 0.011}, "undoped_conductivity_over_relaxation_time_by_axis_1e18_per_ohm_m_s": {"a": {"600 K": 0.00011, "900 K": 0.0082}, "c": {"600 K": 0.00022, "900 K": 0.015}}, "undoped_carriers_of_each_sign_per_cm3": {"600 K": 970000000000000.0, "900 K": 7.3e+16}, "fermi_level_below_the_valence_band_top_eV": {"300 K": [-0.03, 0.06, 0.29, null], "600 K": [-0.11, 0.02, 0.27, null], "900 K": [-0.22, -0.03, 0.26, null]}, "conductivity_mass_in_electron_masses": {"300 K": [0.22, 0.23, 0.28, null], "600 K": [0.24, 0.24, 0.29, null], "900 K": [0.25, 0.26, 0.3, null]}, "seebeck_mass_in_electron_masses": {"300 K": [0.24, 0.24, 0.27, null], "600 K": [0.25, 0.25, 0.27, null], "900 K": [0.25, 0.26, 0.28, null]}, "highest_power_factor_over_relaxation_time_1e10_W_per_m_K2_s": {"300 K": 2.2, "600 K": 6.1, "900 K": 11}, "doping_at_that_power_factor_per_cm3": {"300 K": 1e+19, "600 K": 3e+19, "900 K": 6e+19}, "seebeck_coefficient_at_that_power_factor_microvolt_per_K": {"300 K": 136, "600 K": 136, "900 K": 134}, "gap_of_these_bands_eV": 1.14}, "ground_state": {"method": "r²SCAN+rVV10", "program": "dft", "energy_above_hull_meV_per_atom": 33, "magnetic_order": "none"}, "notes_on_the_results": {"notes": ["HSE06's levels were calculated at every k-point. A rough fit to them, from r²SCAN's bands, served only to choose the first of those k-points.", "The bands have a gap of 1.14 eV, against a gap of 0.88 eV in r²SCAN with spin–orbit coupling.", "Within 0.3 eV of their top, the valence bands have maxima at the zone-boundary point k = (0, 0, 1.5) (one valley). Here k is in the reciprocal axes of the conventional cell. Valleys with a barrier of under 15 meV between them count as one. Where two bands cross, the interpolation can make the crossing look like a valley.", "The sums count the calculated bands' states within 1.2 eV of the band edges, with BoltzTraP2's limit on the Fermi function's argument (fd._FD_XMAX) set to 60. For the second set, our script finds the mean squared velocity at each energy in bins of 0.005 meV, on up to eight randomly shifted k-meshes.", "BoltzTraP2 interpolated the bands from 375 k-points that symmetry leaves distinct, and misses further points near the edges by about 1 meV. As a check, the sums were repeated with those further points in the interpolation, with other random shifts. That changes the given tables of Seebeck coefficients and conductivities by 1% or less, with a coefficient's size taken as at least 86 μV/K and at most 500.", "The undoped values hang on the gap, and the coefficient above all on the assumption that electrons and holes have the same relaxation time. At 600 and 900 K they hold only for a perfect crystal, since a real one's defects can outnumber so few carriers. At 300 K so few carriers cross the gap that they aren't given.", "A null Seebeck coefficient at one doping is where the Fermi level would lie over 0.5 eV beyond the gap, which wasn't calculated.", "The remaining notes are on the crystal's structure and ground state.", "At its size, the gap in r²SCAN+rVV10 is typically 20 to 40% too narrow, by our tests, and can be under half the real one."]}, "run_times": {"this_property": ["r²SCAN single point, 2 runs (4 atoms): 5 s (100 k-points) and 5 s (392 k-points) on 4 vCPUs (AMD EPYC).", "r²SCAN single point with band energies, 2 runs (4 atoms, 242 k-points): 7 s (bands at 53 k-points) and 9 s (bands at 150 k-points) on 4 vCPUs (AMD EPYC).", "r²SCAN+SOC single point with band energies, 4 runs (4 atoms, 196 k-points): from 10 s (bands at 10 k-points) to 16 s (bands at 8 k-points) on 4 vCPUs (Intel Xeon), summing to 53 s.", "r²SCAN+SOC single point with band energies, 2 runs (4 atoms, 196 k-points): 11 s (bands at 158 k-points) and 17 s (bands at 221 k-points) on 16 vCPUs.", "Gaussian-process model of a hybrid's correction to the bands, 4 runs: 1 s each on 4 vCPUs (Intel Xeon), summing to 4 s.", "HSE06+SOC single point with band energies, 3 runs (4 atoms, 64 k-points, light settings): from 59 s (bands at 26 k-points) to 2.1 min (bands at 20 k-points) on 16 vCPUs (Intel Xeon), summing to 5.2 min.", "HSE06+SOC single point with band energies, 2 runs (4 atoms, 64 k-points, bands at 231 k-points, light settings): 4.5 to 4.7 min each on 16 vCPUs (Intel Xeon).", "BoltzTraP2, band interpolation and Boltzmann transport, 2 runs (4 atoms, 4 bands): 11 s (375 irreducible k-points) and 14 s (415 irreducible k-points) on 4 vCPUs (AMD EPYC).", "BoltzTraP2, band interpolation and search for valleys (4 atoms, 4 bands, 375 irreducible k-points): 5 s on 4 vCPUs (AMD EPYC).", "Together these used 4.1 vCPU-hours."]}}